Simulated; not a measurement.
{"formula": "EuRh2Ge2", "space_group": "I4/mmm", "property": "band gap", "method": {"name": "HSE06, without phonons or spin–orbit coupling", "program": "dft", "known_error": "In our tests HSE06 closed several narrow gaps, of up to 0.3 eV, and an optical one of 0.75 eV. A zero can also be false where the real crystal has a lower symmetry."}, "notes": ["The remaining notes are on the crystal's structure and ground state.", "r²SCAN puts Eu's filled 4f levels too high, which narrows the gap of a compound of divalent Eu or closes it, and its volume can be 5% too small.", "r²SCAN can choose the wrong magnetic order in a metal."], "caution": "The crystal's structure or ground state is in some doubt; see the notes after the results.", "structure": {"cell": {"a": 4.163, "c": 10.589}, "sites": [["Eu", "2a", 0, 0, 0], ["Rh", "4d", 0, 0.5, 0.25], ["Ge", "4e", 0, 0, 0.3715]], "relaxed_in": "r²SCAN", "starting_structure": "a calculated one from the Materials Project"}, "values": {"band_gap_eV": 0.0}, "ground_state": {"method": "r²SCAN", "program": "dft", "energy_above_hull_meV_per_atom": 0, "band_gap_eV": 0.0, "magnetic_order": "ferromagnetic", "kind_of_order_is_decided_in_this_method": false}, "notes_on_the_results": {"notes": ["Neither spin has a gap at the Fermi level in HSE06.", "The remaining notes are on the crystal's structure and ground state.", "The magnetic order is undecided, since the lowest states are too close to rank with confidence."]}, "run_times": {"this_property": ["HSE06 single point with band energies, 2 runs (5 atoms, 147 k-points, bands at 6 k-points, spin-polarised): 1.7 to 1.8 min each on 16 vCPUs (AMD EPYC).", "PBEsol+U single point, 2 runs (5 atoms, 32 k-points, spin-polarised): 4 to 5 s each on 4 vCPUs (AMD EPYC).", "PBEsol+U search for the lowest filling of the orbitals (5 atoms, 32 k-points, spin-polarised, light settings): 8 s on 4 vCPUs (Intel Xeon).", "Together these used 57 vCPU-minutes."]}}